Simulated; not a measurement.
{"series": "C on Al in AlSb", "what_changes": "the dopant's concentration, and with it the shape of its ordered array", "about": "These values are gathered from the members' own records, and the series may have further members that aren't given here. A pair of members is compared in the methods that have both. The methods disagree on it if two put it in opposite orders, each by more than any stated margin, and it's otherwise too close to tell if one is within that margin. Signs are counted likewise. A percentage is null where the mean size is within the margin. Agreement between methods doesn't show that they're right.", "quantities": [{"quantity": "free electrons for each dopant, with holes negative", "methods_and_checks": ["Plane-wave PAW calculations in VASP 6.6.1 (our patched build) of ordered supercells with the undoped lattice, on r²SCAN's structures (with rVV10 in a layered host), with no spin–orbit coupling. Our own script unfolds their bands onto the host's."], "members": [{"member": "1.56% of the Al sites (2.7×10²⁰ cm⁻³)", "note": "In TASK and LAK it has a moment. In TASK and LAK other states lie between the host's edges, so the cell's own gap is narrower.", "r²SCAN": 0.0, "TASK": 0.0, "LAK": 0.0}, {"member": "3.12% of the Al sites (5.4×10²⁰ cm⁻³)", "note": "In HSE06, TASK and LAK it has a moment. In HSE06 and LAK other states lie between the host's edges, so the cell's own gap is narrower.", "HSE06": 0.0, "r²SCAN": 0.0, "TASK": 0.0, "LAK": 0.0}, {"member": "6.25% of the Al sites (1.1×10²¹ cm⁻³)", "note": "In TASK and LAK it has a moment. In TASK and LAK other states lie between the host's edges, so the cell's own gap is narrower.", "HSE06": 0.0, "r²SCAN": 0.0, "TASK": 0.0, "LAK": 0.0}], "agreement": {"margin": 0.15, "all methods": {"on_each_member's_sign": {"agree": 0, "disagree": 0, "too_close_to_tell": 3}, "on_each_pair's_order": {"agree": 0, "disagree": 0, "too_close_to_tell": 3}}, "TASK against r²SCAN": {"on_each_member's_sign": {"agree": 0, "disagree": 0, "too_close_to_tell": 3}, "on_each_pair's_order": {"agree": 0, "disagree": 0, "too_close_to_tell": 3}, "mean_difference": 0.0, "mean_absolute_difference_as_percent_of_the_mean_size": null, "mean_absolute_difference_in_changes_between_members_as_percent_of_their_mean_size": null}, "LAK against r²SCAN": {"on_each_member's_sign": {"agree": 0, "disagree": 0, "too_close_to_tell": 3}, "on_each_pair's_order": {"agree": 0, "disagree": 0, "too_close_to_tell": 3}, "mean_difference": 0.0, "mean_absolute_difference_as_percent_of_the_mean_size": null, "mean_absolute_difference_in_changes_between_members_as_percent_of_their_mean_size": null}, "HSE06 against r²SCAN": {"on_each_member's_sign": {"agree": 0, "disagree": 0, "too_close_to_tell": 2}, "on_each_pair's_order": {"agree": 0, "disagree": 0, "too_close_to_tell": 1}, "mean_difference": 0.0, "mean_absolute_difference_as_percent_of_the_mean_size": null, "mean_absolute_difference_in_changes_between_members_as_percent_of_their_mean_size": null}}}, {"quantity": "the gap between the cell's own filled and empty bands, at the undoped lattice, in eV", "methods_and_checks": ["Plane-wave PAW calculations in VASP 6.6.1 (our patched build) of ordered supercells with the undoped lattice, on r²SCAN's structures (with rVV10 in a layered host), with no spin–orbit coupling. Our own script unfolds their bands onto the host's. It's over the k-points that were run, and counts the dopant's own bands. It's negative where they overlap, and isn't given where the carriers are clearly free or a band is partly filled."], "members": [{"member": "1.56% of the Al sites (2.7×10²⁰ cm⁻³)", "note": "In TASK and LAK it has a moment. In TASK and LAK other states lie between the host's edges, so the cell's own gap is narrower.", "TASK": -0.071, "LAK": -0.061}, {"member": "3.12% of the Al sites (5.4×10²⁰ cm⁻³)", "note": "In HSE06, TASK and LAK it has a moment. In HSE06 and LAK other states lie between the host's edges, so the cell's own gap is narrower.", "HSE06": -0.02, "LAK": -0.128}, {"member": "6.25% of the Al sites (1.1×10²¹ cm⁻³)", "note": "In TASK and LAK it has a moment. In TASK and LAK other states lie between the host's edges, so the cell's own gap is narrower.", "TASK": -0.172, "LAK": -0.179}], "agreement": {"margin": 0.01, "all methods": {"on_each_member's_sign": {"agree": 3, "disagree": 0}, "on_each_pair's_order": {"agree": 1, "disagree": 0}}, "TASK against LAK": {"on_each_member's_sign": {"agree": 2, "disagree": 0}, "on_each_pair's_order": {"agree": 1, "disagree": 0}, "mean_difference": -0.0015, "mean_absolute_difference_as_percent_of_the_mean_size": 7.1, "mean_absolute_difference_in_changes_between_members_as_percent_of_their_mean_size": 14.4}}}, {"quantity": "the change in the gap between the host's band edges, at the undoped lattice, in eV", "methods_and_checks": ["Plane-wave PAW calculations in VASP 6.6.1 (our patched build) of ordered supercells with the undoped lattice, on r²SCAN's structures (with rVV10 in a layered host), with no spin–orbit coupling. Our own script unfolds their bands onto the host's. None of these functionals has the carriers' dynamical screening, which narrows a real doped crystal's gap, and only the hybrid has part of their exchange. The gap's narrowing by carriers missed our check: for Si in β-Ga₂O₃ and Zn in GaAs, HSE06 gave only about 12% of that inferred from measurements, and the meta-GGAs about 5%. For 11 isovalent dopants in tetrahedral hosts and In₂O₃, HSE06's change of gap, with the lattice free, always had the measured sign, and a median error of 0.02 eV, or 18% (15 to 34% in the meta-GGAs). It missed our check on the differences between one host's dopants. The array's shape matters. For 147 dopants in two shapes of cell, scaled to one concentration, r²SCAN's change of gap differed by a median of 0.012 eV (28% of it), and for one in ten by over 0.04 eV, or more than its own size. The edges are the host's own, at Γ and at 0.88 of the way from Γ to X, and each is the mean of any states that the dopant splits, at one k-point of the cell. Its own states, a split-off one or another valley may lie further into the gap."], "members": [{"member": "1.56% of the Al sites (2.7×10²⁰ cm⁻³)", "note": "In TASK and LAK it has a moment. In TASK and LAK other states lie between the host's edges, so the cell's own gap is narrower.", "r²SCAN": -0.011, "TASK": -0.045, "LAK": -0.011}, {"member": "3.12% of the Al sites (5.4×10²⁰ cm⁻³)", "note": "In HSE06, TASK and LAK it has a moment. In HSE06 and LAK other states lie between the host's edges, so the cell's own gap is narrower.", "HSE06": -0.016, "r²SCAN": -0.022, "TASK": -0.076, "LAK": -0.022}, {"member": "6.25% of the Al sites (1.1×10²¹ cm⁻³)", "note": "In TASK and LAK it has a moment. In TASK and LAK other states lie between the host's edges, so the cell's own gap is narrower.", "HSE06": -0.006, "r²SCAN": -0.015, "TASK": -0.082, "LAK": -0.004}], "agreement": {"margin": 0.01, "all methods": {"on_each_member's_sign": {"agree": 2, "disagree": 0, "too_close_to_tell": 1}, "on_each_pair's_order": {"agree": 1, "disagree": 0, "too_close_to_tell": 2}}, "TASK against r²SCAN": {"on_each_member's_sign": {"agree": 3, "disagree": 0}, "on_each_pair's_order": {"agree": 1, "disagree": 0, "too_close_to_tell": 2}, "mean_difference": -0.0517, "mean_absolute_difference_as_percent_of_the_mean_size": 322.9, "mean_absolute_difference_in_changes_between_members_as_percent_of_their_mean_size": null}, "LAK against r²SCAN": {"on_each_member's_sign": {"agree": 2, "disagree": 0, "too_close_to_tell": 1}, "on_each_pair's_order": {"agree": 1, "disagree": 0, "too_close_to_tell": 2}, "mean_difference": 0.00367, "mean_absolute_difference_as_percent_of_the_mean_size": 22.9, "mean_absolute_difference_in_changes_between_members_as_percent_of_their_mean_size": null}, "HSE06 against r²SCAN": {"on_each_member's_sign": {"agree": 1, "disagree": 0, "too_close_to_tell": 1}, "on_each_pair's_order": {"agree": 0, "disagree": 0, "too_close_to_tell": 1}, "mean_difference": 0.0075, "mean_absolute_difference_as_percent_of_the_mean_size": 40.5, "mean_absolute_difference_in_changes_between_members_as_percent_of_their_mean_size": null}}}, {"quantity": "the change in the gap once the lattice is free, in eV", "methods_and_checks": ["Plane-wave PAW calculations in VASP 6.6.1 (our patched build) of ordered supercells with the undoped lattice, on r²SCAN's structures (with rVV10 in a layered host), with no spin–orbit coupling. Our own script unfolds their bands onto the host's. None of these functionals has the carriers' dynamical screening, which narrows a real doped crystal's gap, and only the hybrid has part of their exchange. The gap's narrowing by carriers missed our check: for Si in β-Ga₂O₃ and Zn in GaAs, HSE06 gave only about 12% of that inferred from measurements, and the meta-GGAs about 5%. For 11 isovalent dopants in tetrahedral hosts and In₂O₃, HSE06's change of gap, with the lattice free, always had the measured sign, and a median error of 0.02 eV, or 18% (15 to 34% in the meta-GGAs). It missed our check on the differences between one host's dopants. The array's shape matters. For 147 dopants in two shapes of cell, scaled to one concentration, r²SCAN's change of gap differed by a median of 0.012 eV (28% of it), and for one in ten by over 0.04 eV, or more than its own size. The edges are the host's own, at Γ and at 0.88 of the way from Γ to X, and each is the mean of any states that the dopant splits, at one k-point of the cell. Its own states, a split-off one or another valley may lie further into the gap. To that is added the undoped host's change of gap, in r²SCAN, under the strain that would free the doped cell."], "members": [{"member": "1.56% of the Al sites (2.7×10²⁰ cm⁻³)", "note": "In TASK and LAK it has a moment. In TASK and LAK other states lie between the host's edges, so the cell's own gap is narrower.", "r²SCAN": -0.021, "TASK": -0.055, "LAK": -0.02}, {"member": "3.12% of the Al sites (5.4×10²⁰ cm⁻³)", "note": "In HSE06, TASK and LAK it has a moment. In HSE06 and LAK other states lie between the host's edges, so the cell's own gap is narrower.", "HSE06": -0.035, "r²SCAN": -0.041, "TASK": -0.095, "LAK": -0.041}, {"member": "6.25% of the Al sites (1.1×10²¹ cm⁻³)", "note": "In TASK and LAK it has a moment. In TASK and LAK other states lie between the host's edges, so the cell's own gap is narrower.", "HSE06": -0.044, "r²SCAN": -0.053, "TASK": -0.12, "LAK": -0.043}], "agreement": {"margin": 0.01, "all methods": {"on_each_member's_sign": {"agree": 3, "disagree": 0}, "on_each_pair's_order": {"agree": 2, "disagree": 0, "too_close_to_tell": 1}}, "TASK against r²SCAN": {"on_each_member's_sign": {"agree": 3, "disagree": 0}, "on_each_pair's_order": {"agree": 3, "disagree": 0}, "mean_difference": -0.0517, "mean_absolute_difference_as_percent_of_the_mean_size": 134.8, "mean_absolute_difference_in_changes_between_members_as_percent_of_their_mean_size": 103.1}, "LAK against r²SCAN": {"on_each_member's_sign": {"agree": 3, "disagree": 0}, "on_each_pair's_order": {"agree": 2, "disagree": 0, "too_close_to_tell": 1}, "mean_difference": 0.00367, "mean_absolute_difference_as_percent_of_the_mean_size": 9.6, "mean_absolute_difference_in_changes_between_members_as_percent_of_their_mean_size": 31.3}, "HSE06 against r²SCAN": {"on_each_member's_sign": {"agree": 2, "disagree": 0}, "on_each_pair's_order": {"agree": 0, "disagree": 0, "too_close_to_tell": 1}, "mean_difference": 0.0075, "mean_absolute_difference_as_percent_of_the_mean_size": 16.0, "mean_absolute_difference_in_changes_between_members_as_percent_of_their_mean_size": 25.0}}}, {"quantity": "the lattice's mean linear strain over the dopants' density, in Å³", "methods_and_checks": ["r²SCAN in VASP 6.6.1 (our patched build): the stress of an ordered supercell, relaxed at the undoped lattice, over the host's stiffness. Against measured lattices, for 17 dopants in Si, Ge, diamond, GaAs, GaSb and two oxides, the median error in the strain over the dopants' density was 0.25 Å³, or 9%, with every sign right, which passed our check. In those oxides, Nb's in SrTiO₃ was 1% too large, and Sn's in In₂O₃ 37% too small. It has no layered host."], "members": [{"member": "1.56% of the Al sites (2.7×10²⁰ cm⁻³)", "note": "In TASK and LAK it has a moment. In TASK and LAK other states lie between the host's edges, so the cell's own gap is narrower.", "r²SCAN": -8.59}, {"member": "3.12% of the Al sites (5.4×10²⁰ cm⁻³)", "note": "In HSE06, TASK and LAK it has a moment. In HSE06 and LAK other states lie between the host's edges, so the cell's own gap is narrower.", "r²SCAN": -8.6}, {"member": "6.25% of the Al sites (1.1×10²¹ cm⁻³)", "note": "In TASK and LAK it has a moment. In TASK and LAK other states lie between the host's edges, so the cell's own gap is narrower.", "r²SCAN": -8.62}]}]}